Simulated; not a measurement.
{"formula": "HfFeAl2", "space_group": "Pnma", "property": "orbital make-up of the electronic states", "method": {"name": "r²SCAN, with Löwdin's projections of the states", "program": "our DFT code", "known_error": "In our tests on 61 crystals, our DFT code and VASP agreed within 0.05 eV on a centre and 1 point on a share nine times in ten, but another choice of orbitals often changes a share by 10 to 60% of itself, and typically moves a centre by 0.1 eV, or by 0.3 for an early metal's d and 0.7 for a metal's p."}, "notes": ["Our DFT code projects the states on free atoms' orbitals, made orthogonal by Löwdin's method, and our own script averages over energy, so counts and shares are approximate.", "A shell's centre is the mean energy of the middle 80% of its filled states, over all its element's atoms, and its marks are the means around their 10% and 90% points. Its count includes its share of the bonds, so a formally empty shell has one too.", "Energies are from the Fermi level, and states are counted down to −12 eV, or −17 for Hf 5d and Al 3p. A shell may have gaps between its marks, so its centre is a mean and needn't be a level. Weight in a distant band can pull a mark far out, and the centre too.", "Densities of states are of both spins, and are converged to about 5%, except beside narrow peaks and in dips. Those at the Fermi level are averaged over about 0.1 eV, so beside a steep edge they take in its tail.", "The rest of the states lies in shells that aren't named, such as most elements' outer s, or in no orbital, as between the atoms. Most metals' empty p shells aren't projected on, so their neighbours' counts and shares take in part of that weight.", "These states are calculated without spin–orbit coupling, which would split Hf 5d.", "The remaining notes are on the crystal's structure and ground state.", "r²SCAN puts the magnetic metals Cr, Fe and Co too low in energy beside many of their compounds, so one that has been made can seem unstable, most of all where that element is among its competing phases.", "r²SCAN can give a metal moments that are too large, or that the real one lacks, and can choose the wrong order."], "values": {"filled_shells": {"Hf 5d": {"electrons_per_atom": 3.1, "centre_eV": -2.29, "lower_mark_eV": -5.6, "upper_mark_eV": -0.5}, "Fe 3d": {"electrons_per_atom": 6.9, "centre_eV": -2.13, "lower_mark_eV": -3.8, "upper_mark_eV": -0.6}, "Al 3p": {"electrons_per_atom": 2.3, "centre_eV": -3.37, "lower_mark_eV": -7.0, "upper_mark_eV": -0.9}}, "states_at_the_fermi_level_per_eV_per_atom": 0.42, "mean_states_per_eV_per_atom_in_ranges_from_the_fermi_level": {"−1.5 to 0 eV": 0.8, "−0.3 to 0 eV": 0.51, "0 to 0.3 eV": 0.43, "0 to 1.5 eV": 0.6}, "shares_at_the_fermi_level_percent": {"Fe 3d": 43, "Hf 5d": 31, "Al 3p": 18, "the rest": 8}, "states_at_the_fermi_level_per_eV_per_atom_of_its_element": {"Hf 5d": 0.52, "Fe 3d": 0.71, "Al 3p": 0.15}}, "structure": {"cell": {"a": 14.467, "b": 6.688, "c": 5.23}, "sites": [["Hf", "4c", 0.1054, 0.25, 0.2249], ["Hf", "4c", 0.356, 0.25, 0.9486], ["Fe", "4c", 0.1852, 0.25, 0.704], ["Fe", "4c", 0.435, 0.25, 0.4936], ["Al", "8d", 0.0391, 0.054, 0.7294], ["Al", "8d", 0.2117, 0.5529, 0.9412]], "relaxed_in": "r²SCAN", "starting_structure": "a calculated one from the Alexandria database"}, "ground_state": {"method": "r²SCAN", "program": "our DFT code", "energy_above_hull_meV_per_atom": 116, "magnetic_order": "ferrimagnetic"}, "notes_on_the_results": {"notes": ["Within 1.5 eV of the Fermi level the density of states, per eV and atom and averaged over about 0.1 eV, is highest (1.12) at −1.00 eV. Within 1.5 eV of the Fermi level it is lowest (0.39) at +0.10 eV."]}, "run_times": {"this_property": ["Our DFT code, r²SCAN single point with density of states (32 atoms, 126 k-points, 650-point k-mesh for the density of states, spin-polarised): 10 min on 16 vCPUs (Intel Xeon)."]}}